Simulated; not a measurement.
{"compound": "Bi(C3HF6O)3(py)2", "formula": "C19H13BiF18N2O3", "g_per_mol": 868.3, "ligands_with_charges_guessed_from_their_bond_lengths": {"C3HF6O": "[O-]C(C(F)(F)F)C(F)(F)F, bound by 1 O", "py": "c1ccncc1, bound by 1 N"}, "crystal": "The start is a measured structure (at 123 K, Andrews et al., 2008, doi:10.1039/b715623e; COD 7003333). As it's used here, it's in P3_2 and is made of molecules, with 3 C19H13BiF18N2O3 in a primitive cell.", "method": "Plane-wave PAW DFT in VASP 6.6.1, at 520 eV, without spin–orbit coupling. rev-vdW-DF2 relaxed the crystal, with its cell and in its starting symmetry unless a mode at Γ proved clearly unstable, and the free molecule. r²SCAN-D4, r²SCAN+rVV10 and, in all but the dearest crystals, PBE0-D4 are single points on those structures. The compound is taken to stay this crystal and to evaporate whole: melting, other crystal forms, the loss of a ligand and decomposition weren't calculated, so a value doesn't show that it can be sublimed. Each molecule is in a cube that keeps it over 9 Å from its images, with a dipole correction. The crystal's k-mesh is 2×2×2 for its energies, in a primitive cell of 11.8×13.9×13.9 Å, and repeats over at least 10.5 Å for its relaxation. This crystal has no PBE0-D4, as it would probably have taken over 10 hours on the one machine of 32 CPUs that a run has. No larger or smaller molecule was tried in the vapour. Every method shares rev-vdW-DF2's harmonic vibrations. The crystal has no thermal expansion or disorder, which overstates the entropy of sublimation and the pressure. The gas is ideal, with one conformer and any mirror image. Above its melting point the real pressure is the liquid's, which is lower. The vibrations come from finite differences, of 0.007 Å in the gas and 0.007 Å in the crystal, in a cell of 168 atoms at one k-point, with Phonopy and no dipole–dipole correction. Imaginary modes count as real, and none as under 8 cm⁻¹. By our own approximation, each group that can turn has a weak further spring, so that its entropy tends to a free rotor's and doesn't grow without limit.", "known_errors": ["In a check against measurements, rev-vdW-DF2 met our marks for enthalpies and temperatures, but missed our mark for changes between like compounds. They're mostly halides, carbonyls, cyclopentadienyls and β-diketonates, with no amide or alkoxide. Some vibrations, single points and gases' shapes were redone after its first scores.", "On 69 measured crystals the enthalpy's mean error was 13% in rev-vdW-DF2, 13% in r²SCAN-D4, 19% in r²SCAN+rVV10 and 11% in PBE0-D4, with biases of +8%, +3%, +17% and +3%. Part of that is the measurements', as two of one compound differ by 13% on average, in the 39 that have several. In rev-vdW-DF2 the change between 92 like pairs was off by 14 kJ/mol (81% of its mean size), with the right sign in 40 of the 53 changes of 10 kJ/mol or more.", "On 29, the kelvins at which a measured pressure is reached were off by 8%, 12%, 8% and 12%, in that order of methods, and the pressures by a mean 1.0, 1.6, 1.0 and 1.7 powers of ten. For the 16 metal-organics, hypothetical packings included, log10 of the calculated pressure over the measured one averaged +1.2, +1.9, +0.1 and +2.4, and 9 M(acac)3's entropies of sublimation were 12 to 20% too high, which r²SCAN+rVV10's high enthalpies offset.", "Hypothetical packings were off by 24% in 25 enthalpies and 15% in 6 temperatures, in rev-vdW-DF2. The worst temperature, ZrBr4's, was off by -44%.", "A second DFT program, our DFT code, repeated 44 early crystals' static energies on the same structures. It differed by a mean 1.5% in r²SCAN+rVV10, but was always lower in rev-vdW-DF2: by 4 to 7% for compounds with carbon, and by up to 18% for halides.", "In small crystals, 680 eV (six tested) or finer grids (five) moved the static energies by 0.6% at most. Another 3 Å on the least vacuum and the mesh's least repeat (eleven) moved them by up to 0.3%, or 2% in SbI3. A larger cell for the vibrations moved six crystals' entropies by up to 1.6%, and their lowest optical modes by up to 7%, but in 39 whose first cell had forces of over 0.04 eV/Å it moved the entropy by up to 6%, and in 17 of those a low mode by 10 to 58%. ", "For a random 30 early molecules of over 35 atoms, a longer search of the gas's shapes, from another seed, gained at most 0.6 kJ/mol (0.3% of the static energy). "], "spin": {"net_unpaired_electrons": "0", "about": "No other spin of the crystal's own molecule was calculated."}, "sublimation": [{"change": "Bi(C3HF6O)3(py)2, crystal → Bi(C3HF6O)3(py)2, gas", "static_energy_kJ_per_mol": {"rev-vdW-DF2": 159.7, "r²SCAN-D4": 155.0, "r²SCAN+rVV10": 181.9, "range": "26.9 kJ/mol, 16% of their mean size"}, "enthalpy_at_298_K_kJ_per_mol": {"rev-vdW-DF2": 154.2, "r²SCAN-D4": 149.5, "r²SCAN+rVV10": 176.4, "range": "26.9 kJ/mol, 17% of their mean size"}, "entropy_at_298_K_and_1_bar_J_per_mol_K": 297, "zero_point_change_kJ_per_mol": -4.5}], "vapour_pressure_over_the_crystal": {"°C": [25, 125, 175, 225], "log10_Pa": {"r²SCAN-D4": [-5.7, 0.9, 3.0, 4.7], "r²SCAN+rVV10": [-10.4, -2.7, -0.1, 1.9]}, "K_at_which_it_is_133_Pa_(1_Torr)": {"rev-vdW-DF2": 440, "r²SCAN-D4": 426, "r²SCAN+rVV10": 504, "range": "78 K, 17% of their mean size"}}, "parts_of_the_first_static_energy_kJ_per_mol": {"parting_the_rigid_molecules_in_rev-vdW-DF2": 185.4, "their_relaxing_in_the_gas_in_rev-vdW-DF2": -25.6, "the_D4_term_of_r²SCAN-D4": 84.1}, "in_rev-vdW-DF2": {"mean_bonds_Å": {"measured": {"Bi–O": 2.139, "Bi–N": 2.626}, "relaxed_crystal": {"Bi–O": 2.196, "Bi–N": 2.602}, "gas": {"Bi–O": 2.164, "Bi–N": 2.711}}, "crystal": {"density_g_per_cm3": 2.172, "short_contacts_between_molecules_Å": {"O···H": 2.3, "F···H": 2.4, "C···H": 2.74, "Bi···F": 3.44}, "lowest_optical_modes_at_Γ_cm-1": "13 13 16 19 19 23 24 24 24 25 28 28", "space_group": "P3_2", "hall_symbol": "P 32", "cell_Å_and_degrees": [13.95, 13.95, 11.819, 90.0, 90.0, 120.0], "fractional_sites": "Bi 0.7351 0.0613 0.5016; F 0.6923 0.6426 0.3985; F 0.6097 0.7189 0.3085; F 0.7875 0.7828 0.2839; F 0.9264 0.9117 0.4590; F 0.8444 0.9190 0.6145; F 0.8367 0.7630 0.5643; F 0.7115 0.9677 0.1710; F 0.8747 0.0336 0.0936; F 0.7903 0.1316 0.0919; F 0.9698 0.3034 0.2072; F 0.0514 0.2036 0.1995; F 0.0209 0.2571 0.3638; F 0.4793 0.7855 0.5014; F 0.3897 0.7251 0.3409; F 0.3474 0.8210 0.4575; F 0.5590 0.0489 0.2094; F 0.4241 0.8793 0.1821; F 0.4025 0.9891 0.3003; O 0.7305 0.9161 0.4159; O 0.7939 0.1364 0.3337; O 0.5700 0.0036 0.4404; N 0.7133 0.2285 0.5311; N 0.6155 0.9755 0.6902; C 0.7012 0.4145 0.5925; C 0.4977 0.8826 0.8889; C 0.8027 0.4239 0.5640; C 0.6057 0.3105 0.5885; C 0.6104 0.9180 0.8826; C 0.4450 0.8944 0.7939; C 0.8053 0.3288 0.5336; C 0.6153 0.2195 0.5573; C 0.6662 0.9639 0.7816; C 0.5068 0.9414 0.6963; C 0.7048 0.7414 0.3631; C 0.8345 0.8531 0.5238; C 0.8108 0.0624 0.1558; C 0.9766 0.2196 0.2586; C 0.4334 0.8125 0.4140; C 0.4766 0.9594 0.2626; C 0.7265 0.8231 0.4607; C 0.8637 0.1130 0.2712; C 0.5232 0.9206 0.3589; H 0.6968 0.4876 0.6173; H 0.4515 0.8463 0.9667; H 0.8792 0.5036 0.5662; H 0.5240 0.2982 0.6092; H 0.6549 0.9101 0.9546; H 0.3568 0.8675 0.7946; H 0.8828 0.3323 0.5099; H 0.5429 0.1367 0.5513; H 0.7545 0.9921 0.7733; H 0.4691 0.9519 0.6197; H 0.6587 0.7768 0.5226; H 0.8811 0.0508 0.3104; H 0.5828 0.8998 0.3199"}, "gas": {"Bi(C3HF6O)3(py)2": {"search": "The learned potential OrbMol-v2 relaxed 40 shaken starts, with any groups turned, and no other isomer tried. DFT relaxed the shape that it has in the crystal's start, and the potential's lowest. The second ended lower, by 0.6 kJ/mol.", "ligand_atoms_at_bonding_distance": "Bi has 2 N and 3 O", "dipole_D": 11.84, "symmetry_within_0.3_Å": {"symmetry_number": 1, "is_chiral": true}, "lowest_modes_cm-1": "7 13 18 20 22 23 25 26 27 29 36 38", "structure_Å": "Bi -0.663 -0.425 0.644; F 2.390 -3.341 -3.064; F 1.908 -1.222 -3.374; F 3.337 -1.798 -1.815; F 2.350 -3.479 0.169; F 0.185 -3.377 0.509; F 0.982 -4.644 -1.096; F 2.867 2.443 0.091; F 4.415 1.583 1.392; F 2.758 2.731 2.264; F 2.244 0.405 3.787; F 3.775 -0.751 2.715; F 1.668 -1.370 2.632; F 0.318 2.418 -3.641; F -1.839 2.078 -3.379; F -0.444 0.395 -3.268; F 0.042 4.240 -1.627; F -2.026 3.685 -1.124; F -0.439 3.465 0.369; O 0.935 -1.054 -0.729; O 0.899 0.912 1.312; O -1.332 1.024 -0.770; N -1.908 1.360 2.141; N -2.483 -1.819 -0.930; C -3.033 3.544 3.445; C -4.307 -3.188 -2.537; C -3.673 2.969 2.348; C -1.821 3.009 3.877; C -3.997 -1.853 -2.792; C -3.695 -3.826 -1.459; C -3.074 1.880 1.723; C -1.289 1.917 3.196; C -3.081 -1.204 -1.966; C -2.791 -3.105 -0.682; C 2.175 -2.154 -2.423; C 1.161 -3.450 -0.474; C 3.078 1.835 1.294; C 2.508 -0.275 2.638; C -0.600 1.707 -2.936; C -0.719 3.332 -0.956; C 0.997 -2.242 -1.426; C 2.239 0.548 1.365; C -0.441 1.883 -1.412; H -3.471 4.406 3.952; H -5.018 -3.724 -3.168; H -4.616 3.363 1.968; H -1.280 3.435 4.722; H -4.452 -1.313 -3.623; H -3.907 -4.869 -1.220; H -3.521 1.420 0.837; H -0.324 1.487 3.472; H -2.801 -0.161 -2.122; H -2.286 -3.573 0.166; H 0.097 -2.463 -2.042; H 2.565 -0.086 0.516; H 0.625 1.685 -1.183"}}}, "doubts": ["Some of these results are doubtful; see the notes after them."], "notes_on_the_results": {"doubts": ["Free Bi(C3HF6O)3(py)2 has 2 modes under 15 cm⁻¹ in size. Unless it's only a group's turning, such a mode swings too far in the harmonic model, and each may overstate the pressure two to four times."]}, "run_times": ["r²SCAN single point on a molecule, to choose its spin, in VASP (56 atoms): 162 s on 16 vCPUs (AMD EPYC).", "rev-vdW-DF2 relaxation of a crystal and its cell in VASP (168 atoms): 1,633 s on 16 vCPUs (AMD EPYC).", "rev-vdW-DF2 force constants of a crystal by finite differences in VASP, 8 runs (168 atoms): 3,249 to 5,430 s each on 16 vCPUs (AMD EPYC, Intel Xeon).", "phonons and free energies from the force constants, in Phonopy (168 atoms): 9 s on 4 vCPUs (AMD EPYC).", "single points on a crystal, up to r²SCAN+rVV10, in VASP (168 atoms): 3,091 s on 16 vCPUs (Intel Xeon).", "rev-vdW-DF2 single point on a molecule in its crystal's shape, in VASP (56 atoms): 290 s on 16 vCPUs (Intel Xeon).", "a search of a molecule's shapes, with the learned potential OrbMol-v2 (56 atoms): 309 s on 8 vCPUs (AMD EPYC).", "rev-vdW-DF2 relaxation of a molecule in VASP, 2 runs (56 atoms): 1,516 to 2,770 s each on 16 vCPUs (AMD EPYC).", "rev-vdW-DF2 force constants of a molecule by finite differences in VASP, 10 runs (56 atoms): 2,294 to 7,547 s each on 16 vCPUs (AMD EPYC, Intel Xeon).", "single points on a molecule, up to r²SCAN+rVV10, in VASP (56 atoms): 1,089 s on 16 vCPUs (AMD EPYC).", "single points on a molecule, up to PBE0, in VASP (56 atoms): 1,935 s on 16 vCPUs (AMD EPYC)."]}